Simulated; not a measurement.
{"formula": "BaIrIn4", "space_group": "Pmma", "property": "Seebeck coefficient against doping and temperature", "of": {"carriers": "electrons"}, "method": {"name": "Boltzmann equation at a constant relaxation time, on HSE06's bands with spin–orbit coupling, as our own script fitted them to its levels and r²SCAN's", "program": "The DFT code and BoltzTraP2 26.3.1", "known_error": "In our tests on five undoped semimetals at 300 K, it had the wrong sign in two, and missed the measured coefficients by 8 to 79 μV/K, while it gave another, Fe₂VAl, a false gap of about 1 eV. In later tests with the DFT code on ScAs and WSi₂, whose bands overlap by over 1 eV, it had the right signs, and missed their small coefficients by up to 7 μV/K. Our only test on a doped crystal whose bands overlap by over 0.1 eV in r²SCAN was Cu₃SbSe₄, which is really a semiconductor, and there it missed measured coefficients by up to 370 μV/K. Our checks add no k-points between the lines that a note describes, so a value can occasionally be off by several times what they show, above all where many bands cross near an edge, as in a supercell."}, "notes": ["Each mass is that of one parabolic band with as many electrons and the same conductivity or Seebeck coefficient. Those are of the electrons alone, and count the undoped crystal's own among them. The Seebeck mass is null where no such band was found.", "The values without an axis are for grains of all orientations side by side.", "While one sign of carrier conducts, the coefficient depends on how the relaxation time changes with energy, and not on its length. The second set of values has scattering in proportion to the density of states, which in doped crystals missed measurements by more, nearly always falling short, and sometimes had the wrong sign. Among undoped semimetals it had the measured sign in CoSi, NbP, NbAs, TaAs and ScAs, but on r²SCAN's bands not in Fe₂VAl.", "Doping only moves the Fermi level in the static crystal's bands, which is crude at 10²¹ per cm³. Phonon drag and polarons are left out, and whether the crystal can be so doped or so heated isn't calculated."], "caution": "Some of these results are doubtful; see the notes after them.", "values": {"net_doping_per_cm3": [1e+18, 1e+19, 1e+20, 1e+21], "seebeck_coefficient_microvolt_per_K": {"300 K": [4, 4, 4, 3], "600 K": [9, 9, 9, 10], "900 K": [13, 13, 13, 14]}, "seebeck_coefficient_with_scattering_by_density_of_states_microvolt_per_K": {"300 K": [-19, -19, -19, -10], "600 K": [-25, -25, -25, -15], "900 K": [-26, -26, -25, -15]}, "seebeck_coefficient_by_axis_microvolt_per_K": {"a": {"300 K": [12, 12, 11, null], "600 K": [22, 22, 21, null], "900 K": [26, 26, 25, 18]}, "b": {"300 K": [2, 2, 2, 2], "600 K": [5, 5, 5, 6], "900 K": [9, 9, 9, 11]}, "c": {"300 K": [1, 1, 2, 6], "600 K": [5, 5, 5, 12], "900 K": [9, 9, 10, 16]}}, "conductivity_over_relaxation_time_1e18_per_ohm_m_s": {"300 K": [220, 220, 220, 210], "600 K": [220, 220, 220, 210], "900 K": [220, 220, 220, 210]}, "conductivity_over_relaxation_time_by_axis_1e18_per_ohm_m_s": {"a": {"300 K": [160, 160, 160, null], "600 K": [160, 160, 160, 140], "900 K": [160, 160, 160, 150]}, "b": {"300 K": [330, 330, 330, 320], "600 K": [330, 330, 330, 320], "900 K": [330, 330, 330, 320]}, "c": {"300 K": [170, 170, 170, 170], "600 K": [170, 170, 170, 160], "900 K": [170, 170, 170, 160]}}, "undoped_seebeck_coefficient_microvolt_per_K": {"300 K": 4, "600 K": 9, "900 K": 13}, "undoped_seebeck_coefficient_with_scattering_by_density_of_states_microvolt_per_K": {"300 K": -19, "600 K": -25, "900 K": -26}, "undoped_seebeck_coefficient_by_axis_microvolt_per_K": {"a": {"300 K": 12, "600 K": 22, "900 K": 26}, "b": {"300 K": 2, "600 K": 5, "900 K": 9}, "c": {"300 K": 1, "600 K": 5, "900 K": 9}}, "undoped_conductivity_over_relaxation_time_1e18_per_ohm_m_s": {"300 K": 220, "600 K": 220, "900 K": 220}, "undoped_conductivity_over_relaxation_time_by_axis_1e18_per_ohm_m_s": {"a": {"300 K": 160, "600 K": 160, "900 K": 160}, "b": {"300 K": 330, "600 K": 330, "900 K": 330}, "c": {"300 K": 170, "600 K": 170, "900 K": 170}}, "undoped_carriers_of_each_sign_per_cm3": {"300 K": 3e+21, "600 K": 3e+21, "900 K": 3.1e+21}, "fermi_level_above_the_conduction_band_bottom_eV": {"300 K": [0.97, 0.97, 0.98, 1.08], "600 K": [0.98, 0.98, 0.99, 1.08], "900 K": [0.99, 0.99, 1.0, 1.09]}, "conductivity_mass_in_electron_masses": {"300 K": [0.98, 0.98, 0.98, 1.1], "600 K": [0.99, 0.99, 1.0, 1.1], "900 K": [1.0, 1.0, 1.0, 1.1]}, "seebeck_mass_in_electron_masses": {"300 K": [null, null, null, null], "600 K": [null, null, null, null], "900 K": [null, null, null, null]}, "overlap_of_these_bands_eV": 2.27}, "structure": {"cell": {"a": 8.705, "b": 4.416, "c": 8.006}, "sites": [["Ba", "2e", 0.25, 0, 0.395], ["Ir", "2e", 0.25, 0, 0.8191], ["In", "2a", 0, 0, 0], ["In", "2f", 0.25, 0.5, 0.0567], ["In", "4j", 0.0695, 0.5, 0.7055]], "relaxed_in": "r²SCAN", "starting_structure": "a measured one from the Crystallography Open Database"}, "ground_state": {"method": "r²SCAN", "program": "dft", "energy_above_hull_meV_per_atom": 2, "magnetic_order": "none"}, "notes_on_the_results": {"notes": ["The bands are r²SCAN's, corrected by a fit to HSE06's own levels at 62 k-points. Near the edges the fit misses a point that is left out of it by about 26 meV, on average.", "The bands have an overlap of 2.27 eV, against an overlap of 2.07 eV in r²SCAN with spin–orbit coupling. A narrow gap or an overlap can change much with the method, and these results with it. HSE06 was made self-consistent on a thin k-mesh, which can widen a narrow gap by about 0.05 eV.", "Within 0.3 eV of their bottom, the conduction bands have minima at the zone-boundary point k = (0.5, 0.5, 0.5) (one valley) and at a point near k = (0.06, 0.5, 0.19) (4 valleys, 0.10 eV higher). Here k is in the reciprocal axes of the conventional cell. Valleys with a barrier of under 15 meV between them count as one. Where two bands cross, the interpolation can make the crossing look like a valley.", "The sums count the calculated bands' states within 1.2 eV of the band edges, with BoltzTraP2's limit on the Fermi function's argument (fd._FD_XMAX) set to 60. For the second set, our script finds the mean squared velocity at each energy in bins of 0.005 meV, on up to eight randomly shifted k-meshes.", "BoltzTraP2 interpolated the bands from 2,129 k-points that symmetry leaves distinct, and misses further points in and around the overlap by about 1 meV. The crystal's lattice planes lie up to 8.7 Å apart, so each k-point near a band edge was put on a line of 12 across the zone, at right angles to those planes. As a check, the sums were repeated with lines of half as many, and with a Fourier series that is smoother from one line to the next, and on a coarser mesh of the interpolated bands, each time with other random shifts. That changes the given tables of Seebeck coefficients and conductivities by 5% or less, with a coefficient's size taken as at least 86 μV/K and at most 500. Any that it changes by over 5%, or doesn't give, is null, as is an axis's coefficient wherever its conductivity is. So is any mass or power factor that rests on one, or itself changes by over 10%, or whose best doping isn't settled.", "If the real crystal has a gap, even HSE06 may leave it too narrow or closed, since the structure was relaxed without one, which can move the bonds that set it.", "The undoped crystal's own electrons and holes change the coefficient by 10 μV/K or more up to 10²¹ per cm³ at 300 K, up to 10²¹ at 600 K and up to 10²¹ at 900 K, and the second set's often at heavier doping and lower temperature too. Those values, of which some even have their sign reversed, hang on the overlap, and on giving electrons and holes the same relaxation time.", "The undoped values hang on the overlap, and the coefficient above all on the assumption that electrons and holes have the same relaxation time. At 300, 600 and 900 K the two sets disagree even in its sign, so the bands alone don't settle it.", "No doping that was calculated gives the coefficient the carriers' own sign, so they have no power factor."]}, "run_times": {"this_property": ["r²SCAN+SOC single point with band energies, 29 runs (12 atoms, 168 k-points): from 25 s (bands at 8 k-points) to 4.3 min (bands at 88 k-points) on 16 vCPUs, summing to 41 min.", "Gaussian-process model of a hybrid's correction to the bands, 5 runs: 1 s each on 4 vCPUs (AMD EPYC), summing to 5 s.", "HSE06+SOC single point with band energies, 4 runs (12 atoms, 12 k-points, light settings): from 16 min to 21 min (both of those: bands at 12 k-points) on 16 vCPUs (AMD EPYC), summing to 75 min.", "BoltzTraP2, band interpolation and Boltzmann transport, 4 runs (12 atoms): from 46 s to 1.7 min (both of those: 18 bands, 2,129 irreducible k-points) on 4 vCPUs, summing to 5.3 min.", "BoltzTraP2, band interpolation and search for valleys (12 atoms, 18 bands, 730 irreducible k-points): 17 s on 4 vCPUs (AMD EPYC).", "Together these used 31 vCPU-hours."]}}